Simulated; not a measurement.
{"formula": "CsCeSnS4", "space_group": "P2_1/m", "property": "Bader charges", "method": {"name": "r²SCAN+rVV10, with Bader's analysis of the density", "program": "our DFT code", "known_error": "In our tests on over 100 crystals, our DFT code's and VASP's mean charges of an element differed by 0.01 e in the median, and by about 0.3 e at most, in perchlorates, where our DFT code's match a calculation with all the electrons."}, "notes": ["A Bader charge is not an oxidation state: in a salt it's usually smaller, and in an alloy it also counts how the atoms share the space.", "Our own script averages the atoms' charges, and gives any maximum of the density on a bond between two like atoms of a non-metal or metalloid to those atoms.", "The values leave out spin–orbit coupling.", "The remaining notes are on the crystal's structure and ground state.", "r²SCAN leaves the 4f electron of trivalent Ce at the Fermi level, which can make an insulator a metal. A partly filled 4f shell has several states in r²SCAN, and a calculation can end in one that is up to 0.1 eV per atom above the lowest.", "r²SCAN+rVV10 can choose the wrong magnetic order, or give one to a crystal that really has none."], "caution": "The crystal's structure or ground state is in some doubt; see the notes after the results.", "values": {"mean_charges_e": {"Cs": 0.84, "Ce": 1.92, "Sn": 1.53, "S": -1.07}, "mean_basin_volumes_Å3": {"Cs": 38.6, "Ce": 20.8, "Sn": 17.1, "S": 33.1}}, "structure": {"cell": {"a": 6.83, "b": 6.879, "c": 9.438, "beta": 108.36}, "sites": [["Cs", "2e", 0.246, 0.25, 0.4418], ["Ce", "2e", 0.2712, 0.25, 0.9457], ["Sn", "2e", 0.7236, 0.25, 0.8302], ["S", "2e", 0.9267, 0.25, 0.669], ["S", "2e", 0.9471, 0.25, 0.0812], ["S", "4f", 0.4838, 0.5134, 0.7983]], "relaxed_in": "r²SCAN+rVV10", "starting_structure": "a calculated one from the Alexandria database"}, "ground_state": {"method": "r²SCAN+rVV10", "program": "our DFT code", "energy_above_hull_meV_per_atom": 20, "magnetic_order": "antiferromagnetic"}, "notes_on_the_results": {"notes": ["The remaining notes are on the crystal's structure and ground state.", "Beside the open 4f shell of trivalent Ce, the gap in r²SCAN+rVV10 usually opens at the 4f levels, and one of this size was typically a third of HSE06's in our tests."]}, "run_times": {"this_property": ["Our DFT code, r²SCAN+rVV10 single point with Bader charges (28 atoms, 48 k-points, spin-polarised): 22 min on 16 vCPUs (Intel Xeon)."]}}